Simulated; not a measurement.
{"formula": "Y3ONS2", "space_group": "C2/m", "property": "band gap", "method": {"name": "HSE06, without phonons or spin–orbit coupling, but for the values that name the coupling", "program": "dft", "known_error": "In our tests on 150 semiconductors to which it gave 1 to 4 eV, HSE06 missed the measured gap by 0.3 eV on average, and was up to about 1 eV too narrow in ionic ones."}, "notes": ["HSE06's band edges were sought on its k-mesh, at points where the ground state's bands lie at or near their edges, and where its own levels pointed to a narrower gap. So a place that symmetry doesn't fix is usually taken from those bands, and is only rough.", "Coordinates of k are in the reciprocal axes of the conventional cell."], "values": {"band_gap_eV": 3.23, "gap_type": "indirect", "valence_top_at": "zone-boundary point k = (0, 0, 0.5)", "conduction_bottom_at": "zone-boundary point k = (1, 0, 0)", "least_direct_gap_eV": 3.35, "least_direct_gap_at": "near k = (0.12, 0, −0.19)", "band_gap_with_spin_orbit_eV": 3.23}, "structure": {"cell": {"a": 15.134, "b": 3.825, "c": 9.522, "beta": 99.54}, "sites": [["Y", "4i", 0.0524, 0, 0.2625], ["Y", "4i", 0.1967, 0, 0.672], ["Y", "4i", 0.3895, 0, 0.0555], ["O", "4i", 0.4599, 0, 0.8613], ["N", "4i", 0.0951, 0, 0.8055], ["S", "4i", 0.2152, 0, 0.1519], ["S", "4i", 0.3648, 0, 0.5302]], "relaxed_in": "r²SCAN", "starting_structure": "a calculated one, made by putting other elements into a structure from the Materials Project or the Crystallography Open Database and relaxing it with the learned potential PET-OMat"}, "ground_state": {"method": "r²SCAN", "program": "dft", "energy_above_hull_meV_per_atom": 7, "band_gap_eV": 2.59, "magnetic_order": "none"}, "notes_on_the_results": {"notes": ["Spin–orbit coupling doesn't change the gap in r²SCAN on this structure, and so is taken not to change HSE06's."]}, "run_times": {"this_property": ["HSE06 single point with band energies (14 atoms, 36 k-points, bands at 5 k-points): 23 s on 16 vCPUs (AMD EPYC).", "r²SCAN+SOC single point with band energies (14 atoms, 36 k-points, with a search for the band edges over many further k-points): 16 s on 16 vCPUs (AMD EPYC).", "Together these used 10 vCPU-minutes.", "Of these, the runs added for a study of the band edges with spin–orbit coupling (methods run: r²SCAN+SOC) used 4.3 vCPU-minutes.", "A calculation may also rest on runs that weren't added for it."]}}